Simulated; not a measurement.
{"molecule": "GeF4(NH3)", "what": "The cross section and rate for the ionisation of amminetetrafluorogermanium by electrons, with its polarisability, in the gas", "formula": "H3F4GeN", "ligands": {"NH3": "ammine"}, "about": "Each species is calculated as one molecule in vacuum, in its lowest form found. Molecules are chosen to fill series, and some have never been made.", "series": ["The ions of MF4(NH3), in the gas", "The ions of GeF4L (L neutral), in the gas"], "method": {"structure": "The lowest form found of the neutral, a singlet, from starts that the learned potential OrbMol-v2 proposed. It was relaxed in ωB97X-D3(BJ), in PySCF.", "cross_section": "The binary-encounter-Bethe (BEB) model of Kim and Rudd (Phys. Rev. A 50, 3954), a formula with no fitted constant, on the binding and kinetic energies of Hartree–Fock orbitals from PySCF 2.15.1. Those are in def2-TZVP. The level with the largest share (93%) of the orbital that ωB97X-D3(BJ)'s ion lacks is moved to ωB97M-V's vertical ionisation energy, as is any that lies above that, and the others keep Hartree–Fock's energies, which are often too deep. The rates depend strongly on those levels, so they're rougher than the peak. It's the total over all the ions that a collision gives, but leaves out excitation followed by autoionisation. Orbitals of like energies are listed together. Atoms beyond Ne have that basis uncontracted, and SBKJC core potentials, after Huo and Kim (Chem. Phys. Lett. 319, 576). Ionisation from those cores is left out.", "on_G₀W₀'s_levels": "The same sum, on ωB97X-D3(BJ)'s orbitals in that basis, with their binding energies from PySCF's G₀W₀ (density-fitted, by analytic continuation), and with no level moved. Each estimates a band of the photoelectron spectrum, without spin–orbit coupling, though beyond about 20 eV a real band often breaks up into satellites. Levels that DFT puts deeper than 40 eV only keep DFT's energies, and are marked so. A level's make-up is Löwdin's, in the free atoms' orbitals.", "dipole_and_polarisability": "ωB97M-V without its VV10 term, in PySCF, with all electrons in x2c-TZVPPall and diffuse functions. The polarisability is the electronic part alone, from the dipole in small static fields."}, "checks_against_measurements": ["On 13 measured peak cross sections of main-group molecules (etchants, CO2 and halides of Si, Ga, Ge and Sn), BEB on Hartree–Fock's levels is off by a mean of 1.54 Å² (20.6%), and it misses the limits that were set beforehand (20% in values, 50% in their differences, and 85% of those with the right sign). Its mean signed error is -9.8%, and its largest is 3.71 Å². Its differences between related molecules are 38% off, and 10 of the 11 that are clearly not zero have the right sign. On those 13, BEB on G₀W₀'s levels is off by 22.7%, and misses the limits too. On 7 more (alcohols, oxides of nitrogen and C2H2), which are too few to judge, the two are off by 12.5% and 20.6%, or 16.1% and 19.5% with a rough value for SiMe4.", "The rates, and the cross sections away from the peak, aren't checked.", "On 240 measured photoelectron bands up to 20 eV, of 50 small closed-shell molecules with no metal (matched in order), G₀W₀ is off by a mean of 0.24 eV (1.6%) and at most 1.0 eV, which passes the limit of 3% that was set beforehand. On 58 measured first bands of closed shells, many with heavy atoms, G₀W₀ is off by a mean of 0.15 eV (1.3%) and at most 0.5 eV, which passes the limit of 3% that was set beforehand. Radicals' aren't checked.", "On 16 measured polarisabilities (of hydrides, halides, three metallocenes and OsO4), ωB97M-V is off by a mean of 0.31 Å³ (3.6%), which passes the limit of 6% that was set beforehand, as do its trends. It had no case like this one, so this counts as unchecked."], "vertical_ionisation_energy_eV": {"ωB97M-V": 13.23, "PBE0-D3(BJ)": 12.88, "r²SCAN-D4": 12.36, "B2GP-PLYP-D3(BJ)": 13.37, "CCSD(T)": 13.51}, "Hartree–Fock_orbitals_[binding_eV,kinetic_eV,electrons]": [[15.1, 61.1, 2, "moved to the ionisation energy"], [16.5, 86.5, 6], [17.4, 83.6, 6], [17.7, 80.3, 4], [19.1, 70.3, 6], [20.4, 39.2, 4], [22.1, 58.5, 2], [34.3, 50.0, 2], [41.6, 105.5, 2], [42.7, 102.2, 6], [426.1, 601.8, 2], [715.0, 1013.4, 8]], "BEB_cross_section_Å²": {"15 eV": 0.0806, "20 eV": 0.818, "30 eV": 3.57, "50 eV": 6.67, "70 eV": 8.01, "100 eV": 8.63, "200 eV": 7.9, "500 eV": 5.19, "1000 eV": 3.3}, "its_peak": {"eV": 112, "Å²": 8.66}, "BEB_rate_coefficient_for_Maxwellian_electrons_m³_per_s": {"kT = 2 eV": {"value": 1.7e-17, "with_the_methods'_highest_and_lowest_ionisation_energies": [1.6e-17, 2.4e-17]}, "kT = 3 eV": {"value": 3e-16, "with_the_methods'_highest_and_lowest_ionisation_energies": [2.9e-16, 3.6e-16]}, "kT = 5 eV": {"value": 3.8e-15, "with_the_methods'_highest_and_lowest_ionisation_energies": [3.7e-15, 4.1e-15]}, "kT = 10 eV": {"value": 3.3e-14, "with_the_methods'_highest_and_lowest_ionisation_energies": [3.3e-14, 3.5e-14]}}, "on_G₀W₀'s_levels": {"G₀W₀_levels_[binding_eV,kinetic_eV,electrons,make-up]": [[13.7, 71.4, 2, "49% F 2p, 45% N 2p"], [14.2, 88.6, 4, "99% F 2p"], [14.9, 86.3, 4, "97% F 2p"], [15.4, 82.4, 8, "97% F 2p"], [17.1, 73.8, 4, "86% F 2p"], [17.2, 61.0, 2, "61% F 2p, 22% N 2p"], [19.4, 38.1, 4, "65% N 2p, 29% H 1s"], [20.1, 57.1, 2, "56% F 2p, 22% Ge 4s"], [30.5, 51.2, 2, "61% N 2s, 33% H 1s"], [36.1, 105.8, 4, "90% F 2s"], [36.9, 100.4, 4, "86% F 2s"], [394.6, 601.3, 2, "100% N 1s", "DFT's"], [673.2, 1012.9, 8, "100% F 1s", "DFT's"]], "BEB_cross_section_Å²": {"15 eV": 0.0965, "20 eV": 1.57, "30 eV": 4.79, "50 eV": 8.25, "70 eV": 9.64, "100 eV": 10.2, "200 eV": 9.16, "500 eV": 5.95, "1000 eV": 3.76}, "its_peak": {"eV": 106, "Å²": 10.2}, "BEB_rate_coefficient_for_Maxwellian_electrons_m³_per_s": {"kT = 2 eV": 3.2e-17, "kT = 3 eV": 5.3e-16, "kT = 5 eV": 5.9e-15, "kT = 10 eV": 4.5e-14}, "agreement": "Its first level, at 13.70 eV, is 4% above ωB97M-V's vertical ionisation energy. Its peak is 18% above that on Hartree–Fock's levels, and its rate at kT = 3 eV is 74% above theirs."}, "in_ωB97M-V": {"dipole_moment_D": 6.46, "mean_polarisability_Å³": 5.96}, "atoms_in_ωB97X-D3(BJ)_Å": "Ge 0.000 0.000 0.000; F 0.428 -1.648 0.282; F -1.660 -0.280 -0.407; F 1.131 0.298 -1.277; F 0.374 0.593 1.584; N -0.530 2.019 -0.348; H 0.271 2.622 -0.192; H -1.278 2.297 0.280; H -0.846 2.136 -1.306", "run_times": ["ωB97X-D3(BJ) relaxations of a neutral species, with its vibrations, and its single points in four functionals and with spin–orbit coupling, and its ions at that structure, its Hartree–Fock orbitals and its dipole in small fields, in PySCF (9 atoms): 893 s on 4 vCPUs (AMD EPYC).", "ωB97X-D3(BJ) single points of a neutral and its cation, with the neutral's Hartree–Fock orbitals and G0W0 levels, in PySCF (9 atoms): 73 s on 4 vCPUs (Intel Xeon)."]}